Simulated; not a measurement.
{"formula": "V3Sn", "space_group": "Pm-3n", "property": "relaxed structure and ground state", "method": {"name": "BEEF-vdW", "program": "VASP 6.6.1", "in_general": "The crystal is relaxed with density functional theory in VASP, a plane-wave PAW code, using BEEF-vdW, a nonlocal van der Waals functional that was trained on molecules, solids and surfaces, with spin. DFT starts from a learned potential's guess (PET-MAD or PET-OMat) where that lies near the starting structure, and from the starting structure too where the guess goes far. A few collinear magnetic orders are tried wherever a moment survives, and the relaxation keeps the starting symmetry unless such an order lowers it. All this is at 0 K, for perfectly ordered crystals, without zero-point energy, spin–orbit coupling or a Hubbard U. VASP gives the energies, forces and stresses, and our own optimiser moves the atoms and the cell, with the stress corrected for the finite cutoff."}, "structure": {"cell": {"a": 4.968}, "sites": [["V", "6c", 0.25, 0, 0.5], ["Sn", "2a", 0, 0, 0]], "relaxed_in": "BEEF-vdW", "starting_structure": "a measured one from the Crystallography Open Database", "before_relaxation": {"space_group": "Pm-3n", "cell": {"a": 4.97}, "sites": [["V", "6c", 0.25, 0, 0.5], ["Sn", "2a", 0, 0, 0]]}}, "values": {"volume_Å3_per_atom": 15.32, "density_g_per_cm3": 7.36, "formation_energy_eV_per_atom": -0.042, "band_gap_eV": 0.0, "magnetic_order": "none"}, "measured": ["Measured at an unlisted temperature: a = 4.970 Å (Kanematsu, Transactions of the Japan Institute of Metals, 1986; COD 1540204). The relaxed volume is 0.1% smaller."], "notes_on_the_results": {"notes": ["Relaxed V₃Sn: space group Pm-3n, 8 atoms in the primitive cell, 15.32 Å³ per atom, 7.36 g/cm³", "Neighbours: V has 10 V (2 at 2.48 and 8 at 3.04 Å) and 4 Sn at 2.78 Å. Sn has 12 V at 2.78 Å [icosahedron].", "Formation energy: −0.042 eV per atom, from bcc V (space group Im-3m) and grey Sn (space group Fd-3m).", "Magnetism: no moments. No lower state came from starting with parallel or opposed spins.", "Band gap (BEEF-vdW): none, so it is a metal. The density of states at the Fermi level, averaged over about 0.1 eV, is 1.76 per eV per atom."]}, "run_times": {"this_calculation": ["VASP, BEEF-vdW single point, 6 runs (8 atoms): from 23 s (256 k-points, light settings) to 4.5 min (256 k-points, spin-polarised, light settings) on 16 vCPUs, summing to 13 min.", "VASP, BEEF-vdW single point, 3 runs (16 atoms, 128 k-points, spin-polarised, light settings): 5.3 to 12 min each on 32 vCPUs, summing to 23 min.", "The learned potential PET-OMat, finite-difference Hessian to precondition DFT's relaxation (8 atoms): 11 s on 4 vCPUs (AMD EPYC).", "VASP, BEEF-vdW relaxation (8 atoms, 256 k-points, 3 steps): 2.6 min on 16 vCPUs (AMD EPYC).", "VASP, BEEF-vdW single point with band energies (8 atoms, 500 k-points, bands at 44 k-points): 2.8 min on 16 vCPUs (AMD EPYC).", "Together these used 17 vCPU-hours."]}}